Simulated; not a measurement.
{"formula": "Ca2MgSi2", "space_group": "C2/m", "property": "relaxed structure and formation energy", "method": {"name": "r²SCAN", "program": "dft", "known_error": "On alloys and other crystals with few anions or none in our tests, it missed measured formation enthalpies by 0.05 eV per atom and volumes by 1.5% on average. Its competing phases and elements may have used any of our builds. Put on one zero, their energies agreed within 0.13 meV per atom in nine of ten, but about one magnetic run in fifty ended in another state."}, "notes": ["A learned potential took the relaxation's first steps, and DFT finished it. No distortion of lower symmetry was looked for, except any that an order of spins or orbitals brings, so the crystal may be unstable against one.", "The hull is built from a list of measured and predicted phases of these elements, in the same method. Most of those were relaxed by a learned potential and then loosely by DFT, which in a few left the potential's cell as it was.", "The states at the Fermi level are averaged over about 0.1 eV.", "A label such as Ca1 counts that element's sites, in the structure's order.", "The formation energy is relative to fcc Ca, hcp Mg and diamond Si.", "Our list of phases has no other structure of this formula, so none was compared."], "values": {"formation_energy_eV_per_atom": -0.482, "energy_above_hull_meV_per_atom": 63, "cohesive_energy_eV_per_atom": 3.52, "band_gap_eV": 0.0, "states_at_fermi_level_per_eV_per_atom": 0.21, "unenhanced_sommerfeld_coefficient_mJ_per_K2_per_mol_of_atoms": 0.5, "density_g_per_cm3": 2.28, "volume_Å3_per_atom": 23.36, "magnetic_order": "none", "dimensions_of_bonding": 3, "is_polar": false, "nearest_neighbours_Å": {"Si–Si": 2.44, "Mg–Si": 2.73, "Ca–Si": 3.05}, "neighbours": {"Ca1": "6 Si (2 at 3.12, 2 at 3.13 and 2 at 3.23 Å), 4 Mg (2 at 3.28, 1 at 3.33 and 1 at 3.36 Å) and 5 Ca at 3.79 to 3.86 Å", "Ca2": "6 Si at 3.05 to 3.39 Å, 2 Mg at 3.50 Å and 7 Ca at 3.54 to 3.91 Å", "Mg": "4 Si (2 at 2.73, 1 at 2.75 and 1 at 2.76 Å), 6 Ca at 3.28 to 3.50 Å and 2 Mg at 3.32 Å", "Si1": "1 Si at 2.44 Å, 3 Mg (2 at 2.73 and 1 at 2.76 Å) and 5 Ca (1 at 3.10, 2 at 3.13 and 2 at 3.23 Å)", "Si2": "1 Si at 2.50 Å, 1 Mg at 2.75 Å and 7 Ca at 3.05 to 3.39 Å"}, "lowest_mixture_of_other_formulas": [{"formula": "CaMgSi", "space_group": "Pnma", "share_of_atoms": 0.6, "formation_energy_eV_per_atom": -0.503, "structure_is_from": "the Materials Project"}, {"formula": "CaSi", "space_group": "Cmcm", "share_of_atoms": 0.4, "formation_energy_eV_per_atom": -0.609, "structure_is_from": "the Materials Project"}], "energy_above_that_mixture_meV_per_atom": 63}, "structure": {"cell": {"a": 11.314, "b": 4.492, "c": 10.591, "beta": 119.77}, "sites": [["Ca", "4i", 0.0131, 0, 0.1852], ["Ca", "4i", 0.1803, 0, 0.5999], ["Mg", "4i", 0.2799, 0, 0.1276], ["Si", "4i", 0.3756, 0, 0.9334], ["Si", "4i", 0.4834, 0, 0.6081]], "relaxed_in": "r²SCAN", "before_relaxation": {"source": "a calculated one from the Alexandria database", "space_group": "C2/m", "cell": {"a": 11.388, "b": 4.478, "c": 10.587, "beta": 119.55}, "sites": [["Ca", "4i", 0.0141, 0, 0.1855], ["Ca", "4i", 0.1827, 0, 0.6014], ["Mg", "4i", 0.2798, 0, 0.1278], ["Si", "4i", 0.3761, 0, 0.9332], ["Si", "4i", 0.4829, 0, 0.6071]]}}, "notes_on_the_results": {"notes": ["No moments survive from a start with parallel spins.", "It has no gap, as the valence and conduction bands overlap, by at least 0.26 eV."]}, "run_times": {"relaxation_and_ground_state": ["The learned potential PET-MAD, first guess at the structure, which DFT may not use (10 atoms): 12 s on 4 vCPUs (AMD EPYC).", "r²SCAN single point, 2 runs (10 atoms): 10 s (160 k-points, light settings) and 14 s (50 k-points, spin-polarised) on 4 vCPUs (AMD EPYC).", "r²SCAN single point, 2 runs (10 atoms): 9 s (160 k-points, spin-polarised, light settings) and 10 s (432 k-points) on 16 vCPUs (AMD EPYC).", "r²SCAN relaxation (10 atoms, 160 k-points, 5 steps): 10 s on 16 vCPUs (AMD EPYC).", "r²SCAN single point with band energies, 3 runs (10 atoms, 225 k-points): from 7 s (bands at 19 k-points) to 12 s (bands at 276 k-points) on 16 vCPUs, summing to 27 s.", "Together these used 17 vCPU-minutes."]}}